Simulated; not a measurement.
{"formula": "Th3N4", "space_group": "R-3m", "property": "Seebeck coefficient against doping and temperature", "of": {"carriers": "holes"}, "method": {"name": "Boltzmann equation at a constant relaxation time, on r²SCAN's bands with spin–orbit coupling", "program": "The DFT code and BoltzTraP2 26.3.1", "known_error": "In our only tests with gaps over 1 eV in r²SCAN, on three oxides and TiCoSb, whose gaps reach 2.2 eV, it fell short of all 14 measured coefficients, typically by a third. Our checks add no k-points between the lines that a note describes, so a value can occasionally be off by several times what they show, above all where many bands cross near an edge, as in a supercell."}, "notes": ["Each mass is that of one parabolic band with as many holes and the same conductivity or Seebeck coefficient.", "While one sign of carrier conducts, the coefficient depends on how the relaxation time changes with energy, and not on its length. The second set of values has scattering in proportion to the density of states, which in doped crystals missed measurements by more, nearly always falling short, and sometimes had the wrong sign.", "The highest power factor is sought among the dopings of 10¹⁷ to 10²¹ per cm³ that give the coefficient the carriers' own sign, and leave the Fermi level within 0.5 eV of the gap.", "Doping only moves the Fermi level in the static crystal's bands, which is crude at 10²¹ per cm³. Phonon drag and polarons are left out, and whether the crystal can be so doped or so heated isn't calculated.", "The remaining notes are on the crystal's structure and ground state.", "The gap in r²SCAN is typically 20 to 30% too narrow, by our tests."], "caution": "Some of these results are doubtful; see the notes after them.", "structure": {"cell": {"a": 3.874, "c": 27.468}, "sites": [["Th", "3a", 0, 0, 0], ["Th", "6c", 0, 0, 0.2219], ["N", "6c", 0, 0, 0.1325], ["N", "6c", 0, 0, 0.377]], "relaxed_in": "r²SCAN", "starting_structure": "a measured one from the Crystallography Open Database"}, "values": {"net_doping_per_cm3": [1e+18, 1e+19, 1e+20, 1e+21], "seebeck_coefficient_microvolt_per_K": {"300 K": [630, 432, 234, 57], "600 K": [690, 491, 293, 101], "900 K": [724, 526, 328, 133]}, "seebeck_coefficient_with_scattering_by_density_of_states_microvolt_per_K": {"300 K": [628, 430, 232, 54], "600 K": [685, 486, 288, 93], "900 K": [714, 515, 317, 116]}, "seebeck_coefficient_by_axis_microvolt_per_K": {"a": {"300 K": [630, 432, 234, 57], "600 K": [690, 491, 293, 101], "900 K": [724, 526, 327, 132]}, "c": {"300 K": [602, 404, 205, 50], "600 K": [677, 479, 283, 136], "900 K": [766, 590, 398, 260]}}, "conductivity_over_relaxation_time_1e18_per_ohm_m_s": {"300 K": [0.022, 0.22, 2.2, 21], "600 K": [0.022, 0.22, 2.1, 21], "900 K": [0.021, 0.21, 2.1, 20]}, "conductivity_over_relaxation_time_by_axis_1e18_per_ohm_m_s": {"a": {"300 K": [0.033, 0.33, 3.3, 32], "600 K": [0.032, 0.32, 3.2, 31], "900 K": [0.031, 0.31, 3.1, 30]}, "c": {"300 K": [0.00058, 0.0057, 0.054, 0.35], "600 K": [0.00046, 0.0046, 0.045, 0.39], "900 K": [0.00049, 0.0049, 0.049, 0.54]}}, "undoped_seebeck_coefficient_microvolt_per_K": {"900 K": -95}, "undoped_seebeck_coefficient_with_scattering_by_density_of_states_microvolt_per_K": {"900 K": 198}, "undoped_seebeck_coefficient_by_axis_microvolt_per_K": {"a": {"900 K": 168}, "c": {"900 K": -1089}}, "undoped_conductivity_over_relaxation_time_1e18_per_ohm_m_s": {"900 K": 0.00059}, "undoped_conductivity_over_relaxation_time_by_axis_1e18_per_ohm_m_s": {"a": {"900 K": 0.0007}, "c": {"900 K": 0.00037}}, "undoped_carriers_of_each_sign_per_cm3": {"900 K": 1.3e+16}, "fermi_level_below_the_valence_band_top_eV": {"300 K": [-0.14, -0.08, -0.01, 0.12], "600 K": [-0.31, -0.19, -0.07, 0.12], "900 K": [-0.5, -0.32, -0.14, 0.1]}, "conductivity_mass_in_electron_masses": {"300 K": [1.3, 1.3, 1.3, 1.3], "600 K": [1.3, 1.3, 1.3, 1.4], "900 K": [1.3, 1.4, 1.4, 1.4]}, "seebeck_mass_in_electron_masses": {"300 K": [2.9, 2.9, 2.7, 1.9], "600 K": [2.3, 2.3, 2.2, 1.8], "900 K": [2.0, 2.0, 2.0, 1.7]}, "highest_power_factor_over_relaxation_time_1e10_W_per_m_K2_s": {"300 K": 13, "600 K": 26, "900 K": 37}, "doping_at_that_power_factor_per_cm3": {"300 K": 2e+20, "600 K": 4e+20, "900 K": 6e+20}, "seebeck_coefficient_at_that_power_factor_microvolt_per_K": {"300 K": 168, "600 K": 168, "900 K": 171}, "gap_of_these_bands_eV": 1.69}, "ground_state": {"method": "r²SCAN", "program": "dft", "energy_above_hull_meV_per_atom": 0, "magnetic_order": "none"}, "notes_on_the_results": {"notes": ["The bands have a gap of 1.69 eV, against a gap of 1.78 eV without spin–orbit coupling. r²SCAN puts empty f bands too low and filled ones too high, so these results would be unreliable if the narrow f bands of Th lay near a band edge, which this calculation doesn't tell.", "Within 0.3 eV of their top, the valence bands have maxima at a point near k = (0.31, 0.34, 1) (2 valleys). Here k is in the reciprocal axes of the conventional cell. Valleys with a barrier of under 15 meV between them count as one. Where two bands cross, the interpolation can make the crossing look like a valley.", "The sums count the calculated bands' states within 1.2 eV of the band edges, with BoltzTraP2's limit on the Fermi function's argument (fd._FD_XMAX) set to 60. For the second set, our script finds the mean squared velocity at each energy in bins of 0.005 meV, on up to eight randomly shifted k-meshes.", "BoltzTraP2 interpolated the bands from 534 k-points that symmetry leaves distinct, and misses further points near the edges by about 1 meV. The crystal's lattice planes lie up to 9.2 Å apart, so each k-point near a band edge was put on a line of 12 across the zone, at right angles to those planes. As a check, the sums were repeated with lines of half as many, and with a Fourier series that is smoother from one line to the next, each time with other random shifts. That changes the given tables of Seebeck coefficients and conductivities by 1% or less, with a coefficient's size taken as at least 86 μV/K and at most 500.", "The undoped values hang on the gap, and the coefficient above all on the assumption that electrons and holes have the same relaxation time. At 900 K the two sets disagree even in its sign, so the bands alone don't settle it. At 900 K they hold only for a perfect crystal, since a real one's defects can outnumber so few carriers. At 300 and 600 K so few carriers cross the gap that they aren't given.", "The values without an axis are for grains of all orientations side by side. It can conduct under 5% as well along c as it does at best, so the coefficient there is of little use."]}, "run_times": {"this_property": ["r²SCAN+SOC single point with band energies, 2 runs (7 atoms, 100 k-points): 8 s (bands at 49 k-points) and 17 s (bands at 157 k-points) on 16 vCPUs (AMD EPYC).", "r²SCAN+SOC single point with band energies, 2 runs (7 atoms, 100 k-points, bands at 187 k-points): 1.9 to 3.8 min each on 4 vCPUs (Intel Xeon).", "BoltzTraP2, band interpolation and Boltzmann transport, 3 runs (7 atoms, 8 bands): from 13 s (534 irreducible k-points) to 16 s (272 irreducible k-points) on 4 vCPUs (AMD EPYC), summing to 43 s.", "BoltzTraP2, band interpolation and search for valleys (7 atoms, 8 bands, 166 irreducible k-points): 3 s on 4 vCPUs (Intel Xeon).", "Together these used 32 vCPU-minutes."]}}